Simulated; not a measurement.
{"formula": "C15H21NO2", "space_group": "P-1", "property": "band gap", "method": {"name": "HSE06, without phonons or spin–orbit coupling, but for the values that name the coupling", "program": "dft", "known_error": "In our tests on crystals of molecules or rare-gas atoms, HSE06's gap was 2 to 4.6 eV narrower than our G₀W₀'s and 3.8 narrower than one measured band gap, though 0.3 above one edge of absorption."}, "notes": ["Coordinates of k are in the reciprocal axes of the conventional cell."], "values": {"band_gap_eV": 5.62, "gap_type": "direct", "valence_top_at": "Γ", "conduction_bottom_at": "Γ", "least_direct_gap_eV": 5.62, "band_gap_with_spin_orbit_eV": 5.62}, "structure": {"cell": {"a": 6.003, "b": 10.917, "c": 11.116, "alpha": 118.12, "beta": 101.68, "gamma": 90.8}, "sites": [["C", "2i", 0.0131, 0.1266, 0.2924], ["C", "2i", 0.0507, 0.7266, 0.6819], ["C", "2i", 0.0657, 0.1323, 0.4363], ["C", "2i", 0.0389, 0.3545, 0.0305], ["C", "2i", 0.0945, 0.7102, 0.8133], ["C", "2i", 0.083, 0.338, 0.1494], ["C", "2i", 0.1814, 0.3059, 0.6942], ["C", "2i", 0.1823, 0.6775, 0.053], ["C", "2i", 0.1892, 0.9867, 0.8032], ["C", "2i", 0.2164, 0.0896, 0.2239], ["C", "2i", 0.2507, 0.2501, 0.5534], ["C", "2i", 0.2789, 0.3761, 0.5313], ["C", "2i", 0.3157, 0.7433, 0.8985], ["C", "2i", 0.3592, 0.7269, 0.0174], ["C", "2i", 0.4851, 0.1974, 0.5674], ["H", "2i", -0.0227, 0.6465, 0.3084], ["H", "2i", 0.0944, 0.8568, 0.5295], ["H", "2i", 0.1166, 0.0314, 0.4226], ["H", "2i", 0.1527, 0.219, 0.7146], ["H", "2i", 0.134, 0.0888, 0.8261], ["H", "2i", 0.1714, 0.466, 0.4141], ["H", "2i", 0.2165, 0.6637, 0.1451], ["H", "2i", 0.178, 0.3938, 0.0042], ["H", "2i", 0.1682, 0.0733, 0.1167], ["H", "2i", 0.2476, 0.9879, 0.9035], ["H", "2i", 0.2565, 0.3652, 0.2136], ["H", "2i", 0.3152, 0.3848, 0.78], ["H", "2i", 0.2668, -0.0087, 0.2173], ["H", "2i", 0.3172, 0.6264, 0.6287], ["H", "2i", 0.3339, 0.9728, 0.7546], ["H", "2i", 0.3655, 0.1693, 0.2811], ["H", "2i", 0.4549, 0.7808, 0.8708], ["H", "2i", 0.3826, 0.7153, 0.3594], ["H", "2i", 0.4787, 0.1227, 0.6066], ["H", "2i", 0.4672, 0.8542, 0.5331], ["H", "2i", 0.532, 0.7531, 0.0824], ["O", "2i", 0.2464, 0.7066, 0.6258], ["O", "2i", 0.4234, 0.4784, 0.6176], ["N", "2i", 0.143, 0.3777, 0.4204]], "relaxed_in": "r²SCAN+rVV10", "starting_structure": "a measured one from the Crystallography Open Database"}, "ground_state": {"method": "r²SCAN+rVV10", "program": "dft", "energy_above_hull_meV_per_atom": 106, "band_gap_eV": 4.73, "magnetic_order": "none"}, "notes_on_the_results": {"notes": ["The valence bands are as high at the zone-boundary point k = (0.5, 0, 0), to within 0.01 eV.", "Spin–orbit coupling doesn't change the gap in r²SCAN on this structure, and so is taken not to change HSE06's.", "The remaining notes are on the crystal's structure and ground state.", "Its volume ends 8% smaller than in the measured structure from which it began. The calculation leaves out thermal and zero-point expansion."]}, "run_times": {"this_property": ["HSE06 single point with band energies (78 atoms, 12 k-points, bands at 7 k-points): 26 s on 32 vCPUs (Intel Xeon).", "r²SCAN single point, 2 runs (78 atoms): 20 s (16 k-points) and 35 s (72 k-points) on 16 vCPUs (Intel Xeon).", "r²SCAN single point with band energies, 2 runs (78 atoms, 16 k-points): 28 s (bands at 46 k-points) and 47 s (bands at 81 k-points) on 16 vCPUs (Intel Xeon).", "r²SCAN+SOC single point with band energies (78 atoms, 16 k-points, with a search for the band edges over many further k-points): 30 s on 16 vCPUs (Intel Xeon).", "Together these used 57 vCPU-minutes.", "Of these, the runs added for a study of the band edges with spin–orbit coupling (methods run: r²SCAN, r²SCAN+SOC) used 43 vCPU-minutes.", "A calculation may also rest on runs that weren't added for it."]}}